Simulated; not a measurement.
{"formula": "FeGe(OH)6", "space_group": "P-1", "property": "the elastic constants, and the bulk, shear and Young's moduli, in a hybrid", "method": {"name": "small strains in a hybrid, starting from the crystal as relaxed in r²SCANh", "program": "dft", "run_in": "r²SCANh", "as_run": ["The DFT code strained the relaxed crystal in r²SCANh. Its stresses aren't corrected for its coarse k-mesh, since we make no such correction for a magnetic insulator."], "by_quantity": ["elastic constant C₁₁, elastic constant C₁₂, elastic constant C₁₃, elastic constant C₃₃, elastic constant C₄₄, elastic constant C₆₆: r²SCANh; in the model cell's axes, which needn't be the real crystal's"], "in_general": "The crystal is strained slightly along each independent direction, in the hybrid that relaxed it and its own magnetic order. Each cell's atoms are relaxed on a coarse k-mesh, and r²SCAN's change of stress on a fine one corrects for that, except in a magnetic or correlated insulator, or where a strain nearly closes r²SCAN's gap. The moduli are Hill's means at 0 K. The DFT code relaxes the crystal and each strained cell's atoms, and gives the stresses. Our own scripts combine them and fit the constants.", "caveats": ["The real crystal is in P4₂/n, with its H disordered. This is an ordered model of it."]}, "notes": ["The DFT code strained the relaxed crystal in r²SCANh. Its stresses aren't corrected for its coarse k-mesh, since we make no such correction for a magnetic insulator."], "values": {"bulk_modulus_in_GPa": 85, "shear_modulus_in_GPa": 52, "Young's_modulus_in_GPa": 131}, "structure": {"cell": {"a": 7.426, "b": 7.514, "c": 7.533, "alpha": 90.17, "beta": 90.33, "gamma": 90.12}, "sites": [["Fe", "1a", 0, 0, 0], ["Fe", "1e", 0.5, 0.5, 0], ["Fe", "1f", 0.5, 0, 0.5], ["Fe", "1g", 0, 0.5, 0.5], ["Ge", "1b", 0, 0, 0.5], ["Ge", "1c", 0, 0.5, 0], ["Ge", "1d", 0.5, 0, 0], ["Ge", "1h", 0.5, 0.5, 0.5], ["O", "2i", 0.0563, 0.4269, 0.7684], ["O", "2i", 0.0716, 0.0717, 0.7302], ["O", "2i", 0.0814, 0.7333, 0.9391], ["O", "2i", 0.0849, 0.7672, 0.551], ["O", "2i", 0.2323, 0.0636, 0.4198], ["O", "2i", 0.2351, 0.4369, 0.0752], ["O", "2i", 0.2654, 0.0805, 0.058], ["O", "2i", 0.2677, 0.4228, 0.4309], ["O", "2i", 0.4147, 0.5536, 0.7317], ["O", "2i", 0.42, 0.943, 0.7661], ["O", "2i", 0.4308, 0.7695, 0.0704], ["O", "2i", 0.4384, 0.7322, 0.4304], ["H", "2i", 0.0633, 0.296, 0.76], ["H", "2i", 0.0925, 0.7378, 0.8103], ["H", "2i", 0.1975, 0.0349, 0.7412], ["H", "2i", 0.2092, 0.7617, 0.5096], ["H", "2i", 0.238, 0.0578, 0.29], ["H", "2i", 0.2395, 0.4407, 0.2057], ["H", "2i", 0.2609, 0.2115, 0.056], ["H", "2i", 0.2628, 0.2929, 0.438], ["H", "2i", 0.2908, 0.5112, 0.7353], ["H", "2i", 0.303, 0.7588, 0.0379], ["H", "2i", 0.4077, 0.8139, 0.7609], ["H", "2i", 0.4355, 0.7369, 0.3008]], "relaxed_in": "r²SCANh", "starting_structure": "one from the Crystallography Open Database (Ross et al., American Mineralogist, 1988), to which we added H by geometry"}, "notes_on_the_results": {"notes": ["Elastic constants in GPa (atoms relaxed under strains of about 1%, x along a and y in the plane of a and b): C₁₁ = 166, C₁₂ = 38.7, C₁₃ = 42.4, C₂₂ = 192, C₂₃ = 31.8, C₃₃ = 181, C₄₄ = 40.0, C₅₅ = 47.5, C₆₆ = 43.0, C₁₄ = 0.0, C₁₅ = −1.9, C₁₆ = −5.6, C₂₄ = 8.8, C₂₅ = −0.6, C₂₆ = 3.7, C₃₄ = −7.7, C₃₅ = 2.0, C₃₆ = 3.0, C₄₅ = 0.4, C₄₆ = 0.3, C₅₆ = −0.5.", "A polycrystal, by Hill's mean: bulk modulus 84.9 GPa, shear modulus 52.5 GPa, Young's modulus 131 GPa, Poisson's ratio 0.24."]}, "run_times": {"this_calculation": ["r²SCANh relaxation in a fixed cell for the elastic constants, 13 runs (56 atoms, 16 k-points, spin-polarised): from 9.1 min (4 steps) to 23 min (6 steps) on 16 vCPUs, summing to 3.3 h."]}}